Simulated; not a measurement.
{"formula": "CaCrAs2O7", "space_group": "P2_1/c", "property": "altermagnetism and spin splitting", "method": {"name": "r²SCAN+U (U = 1 eV on Cr)", "program": "dft", "known_error": "Its classing of a given order agreed with a second analysis for all 137 antiferromagnets in our tests, so it is as sure as the calculated order and structure."}, "notes": ["The remaining notes are on the crystal's structure and ground state.", "In our tests on oxides, the gap in r²SCAN with a U missed measured ones by 0.5 eV on average, and was about as often too wide as too narrow.", "r²SCAN+U can choose the wrong magnetic order, or give one to a crystal that really has none."], "structure": {"cell": {"a": 7.405, "b": 9.036, "c": 9.456, "beta": 110.8}, "sites": [["Ca", "4e", 0.2453, 0.0647, 0.0809], ["Cr", "4e", 0.2863, 0.0552, 0.6743], ["As", "4e", 0.0731, 0.7379, 0.7592], ["As", "4e", 0.4686, 0.7078, 0.0377], ["O", "4e", 0.0559, 0.6361, 0.6079], ["O", "4e", 0.1321, 0.2336, 0.7031], ["O", "4e", 0.1512, 0.588, 0.269], ["O", "4e", 0.2435, 0.6443, 0.9135], ["O", "4e", 0.3693, 0.2028, 0.5487], ["O", "4e", 0.4681, 0.6193, 0.5961], ["O", "4e", 0.4968, 0.0824, 0.3246]], "relaxed_in": "r²SCAN+U (U = 1 eV on Cr)", "starting_structure": "a calculated one from the Materials Project"}, "values": {"is_altermagnet": false, "largest_spin_moment_within_a_sphere_μB": 3.08, "best_other_order_less_best_altermagnet_meV_per_magnetic_atom": -3.5}, "ground_state": {"method": "r²SCAN+U", "program": "dft", "energy_above_hull_meV_per_atom": 113, "magnetic_order": "antiferromagnetic"}, "notes_on_the_results": {"notes": ["In the calculated order, spins are opposed in all of the Cr–Cr pairs at 4.46 Å and in 1/3 at 5.41 Å. The real crystal's pattern can be another.", "It isn't an altermagnet, since an inversion takes one spin's atoms to the other's, which makes the two spins' bands the same at every k-point. Of the orders that were searched, the best altermagnet lies 3.5 meV per Cr higher. That compares the best order of each sort on the structure and k-points of the search's rougher runs, and so leaves out what each gains by relaxing."]}}